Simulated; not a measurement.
{"formula": "NaLiPb2Br6", "space_group": "R3", "property": "relaxed structure and formation energy", "method": {"name": "r²SCAN+rVV10", "program": "dft"}, "notes": ["A learned potential took the relaxation's first steps, and DFT finished it. No distortion of lower symmetry was looked for, except any that an order of spins or orbitals brings, so the crystal may be unstable against one.", "The values with spin–orbit coupling rest on a further run, with no atom moved. All the others leave it out. In our tests on four compounds of Pb, formation energies lay 0.12 eV per atom below measured enthalpies on average without the coupling, and 0.03 below with it.", "The hull is built from a list of measured and predicted phases of these elements, in the same method. Most of those were relaxed by a learned potential and then loosely by DFT, which in a few left the potential's cell as it was.", "Without spin–orbit coupling, which lowers free atoms of Tl, Pb, Bi and Po, the cohesive energy is too high.", "A label such as Pb1 counts that element's sites, in the structure's order.", "The formation energy is relative to bcc Na, bcc Li, fcc Pb and solid Br₂.", "Our list of phases has no other structure of this formula, so none was compared.", "Without spin–orbit coupling, the gap in r²SCAN+rVV10 of a halide of Tl or Pb is typically about 10% too narrow.", "With spin–orbit coupling a gap in r²SCAN+rVV10 is usually too narrow, so it needn't be nearer the real one than the gap without."], "structure": {"cell": {"a": 7.374, "c": 19.492}, "sites": [["Na", "3a", 0, 0, 0], ["Li", "3a", 0, 0, 0.4992], ["Pb", "3a", 0, 0, 0.3018], ["Pb", "3a", 0, 0, 0.8038], ["Br", "9b", 0.0465, 0.3336, 0.5712], ["Br", "9b", 0.0549, 0.6986, 0.0748]], "relaxed_in": "r²SCAN+rVV10", "before_relaxation": {"source": "a calculated one from the Alexandria database", "space_group": "R3", "cell": {"a": 7.476, "c": 20.176}, "sites": [["Na", "3a", 0, 0, 0], ["Li", "3a", 0, 0, 0.4976], ["Pb", "3a", 0, 0, 0.3035], ["Pb", "3a", 0, 0, 0.8063], ["Br", "9b", 0.0392, 0.3352, 0.5689], ["Br", "9b", 0.0486, 0.6878, 0.073]]}}, "values": {"formation_energy_eV_per_atom": -1.309, "energy_above_hull_meV_per_atom": 31, "cohesive_energy_eV_per_atom": 3.09, "band_gap_eV": 3.63, "gap_is_direct": false, "least_direct_gap_eV": 3.77, "density_g_per_cm3": 5.01, "volume_Å3_per_atom": 30.6, "magnetic_order": "none", "formation_energy_with_spin_orbit_eV_per_atom": -1.251, "band_gap_with_spin_orbit_eV": 2.66, "least_direct_gap_with_spin_orbit_eV": 2.69, "dimensions_of_bonding": 3, "is_polar": true, "nearest_neighbours_Å": {"Li–Br": 2.7, "Na–Br": 2.85, "Pb–Br": 3.01}, "neighbours": {"Na": "6 Br (3 at 2.85 and 3 at 2.96 Å) [NaBr₆ octahedron, angles 85 to 96°]", "Li": "6 Br (3 at 2.70 and 3 at 2.81 Å) [LiBr₆ octahedron, angles 84 to 95°]", "Pb1": "6 Br (3 at 3.01 and 3 at 3.06 Å) [PbBr₆ octahedron, angles 78 to 105°]", "Pb2": "6 Br (3 at 3.03 and 3 at 3.04 Å) [PbBr₆ octahedron, angles 79 to 105°]", "Br1": "1 Li at 2.70 Å, 1 Na at 2.96 Å and 2 Pb at 3.03 and 3.06 Å", "Br2": "1 Li at 2.81 Å, 1 Na at 2.85 Å and 2 Pb at 3.01 and 3.04 Å"}, "shortest_distances_of_other_pairs_Å": {"Na–Pb": 3.82, "Li–Pb": 3.85}, "lowest_mixture_of_other_formulas": [{"formula": "PbBr2", "space_group": "Pnma", "share_of_atoms": 0.6, "formation_energy_eV_per_atom": -1.055, "structure_is_from": "the Materials Project"}, {"formula": "LiBr", "space_group": "Fm-3m", "share_of_atoms": 0.2, "formation_energy_eV_per_atom": -1.736, "structure_is_from": "the Materials Project"}, {"formula": "NaBr", "space_group": "Fm-3m", "share_of_atoms": 0.2, "formation_energy_eV_per_atom": -1.8, "structure_is_from": "the Materials Project"}], "energy_above_that_mixture_meV_per_atom": 31}, "notes_on_the_results": {"notes": ["Through its 6 Br, Na shares a face with 1 Pb, edges with 3 Pb, and corners with 6 Li and 3 Pb. Through its 6 Br, Li shares a face with 1 Pb, edges with 3 Pb, and corners with 6 Na and 3 Pb. Through its 6 Br, Pb1 shares a face with 1 Li, edges with 3 Na, and corners with 3 Li and 6 Pb (Pb–Br–Pb 122 to 126°). Through its 6 Br, Pb2 shares a face with 1 Na, edges with 3 Li, and corners with 3 Na and 6 Pb (Pb–Br–Pb 122 to 126°).", "No moments survive from a start with parallel spins.", "The band gap is indirect, from Γ to a point near k = (0.37, −0.26, 0.48). The least direct gap lies at a point near k = (0.11, −0.04, 0.11). Here k is in the reciprocal axes of the conventional cell."], "on_the_method": {"known_error": "On compounds with a large volume per atom in our tests, it missed measured formation enthalpies by 0.06 eV per atom and volumes by 1.7% on average. Its competing phases and elements may have used any of our builds. Put on one zero, their energies agreed within 0.13 meV per atom in nine of ten, but about one magnetic run in fifty ended in another state."}}, "run_times": {"relaxation_and_ground_state": ["The learned potential PET-MAD, first guess at the structure, which DFT may not use (10 atoms): 11 s on 4 vCPUs (Intel Xeon).", "r²SCAN+rVV10 single point, 3 runs (10 atoms): from 9 s (25 k-points) to 22 s (5×5×5 k-mesh) on 4 vCPUs (Intel Xeon), summing to 46 s.", "r²SCAN+rVV10 relaxation (10 atoms, 3×3×3 k-mesh, 6 steps): 19 s on 4 vCPUs (Intel Xeon).", "r²SCAN+rVV10 single point with band energies, 6 runs (10 atoms, 3×3×3 k-mesh): from 10 s (bands at 12 k-points) to 18 s (bands at 41 k-points) on 4 vCPUs (Intel Xeon), summing to 88 s.", "r²SCAN+rVV10+SOC single point with band energies, 2 runs (10 atoms, 25 k-points): 16 s (bands at 12 k-points) and 16 s (with a search for the band edges over many further k-points) on 16 vCPUs (Intel Xeon).", "Together these used 19 vCPU-minutes."]}}